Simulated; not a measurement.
{"formula": "K4PbNp3O12", "space_group": "Im-3m", "property": "lattice thermal conductivity", "of": {"temperature_K": 300}, "method": {"name": "harmonic phonons by finite displacements in r²SCAN", "program": "Our DFT code for the forces and phonopy 4.13 for the interpolation, with our own scripts for the force constants and sums", "known_error": "In our tests of r²SCAN, 11 of 136 crystals with a measured structure had an imaginary mode, and in 7 crystals whose lowest mode was at 20i to 73i cm⁻¹, VASP's lay within 9 cm⁻¹ of it."}, "notes": ["The vibrations are calculated without spin–orbit coupling, which can shift them with such heavy atoms.", "We haven't tested the vibrations of any compound of Np, Pu, Am or Cm against measurement.", "The remaining notes are on the crystal's structure and ground state.", "A partly filled 5f shell has several states in r²SCAN, and a calculation can end in one that is up to 0.1 eV per atom above the lowest, with another gap and another ranking of the magnetic orders.", "The ground state's moments on neptunium are the spins alone, without the orbital moments that spin–orbit coupling brings. The real moments on neptunium, and their order, may be quite different, or they may vanish.", "r²SCAN puts the filled 5f levels of neptunium too high and the empty ones too low, so the real gap may be much wider than r²SCAN's, as it was by 1.5 to 2 eV in our tests of three dioxides.", "With spin–orbit coupling a gap in r²SCAN is usually too narrow, so it needn't be nearer the real one than the gap without.", "r²SCAN can choose the wrong magnetic order, or give one to a crystal that really has none."], "caution": "Some of these results are doubtful; see the notes after them.", "structure": {"cell": {"a": 8.653}, "sites": [["K", "8c", 0.25, 0.25, 0.25], ["Pb", "2a", 0, 0, 0], ["Np", "6b", 0, 0.5, 0.5], ["O", "12d", 0.25, 0, 0.5], ["O", "12e", 0.2795, 0, 0]], "relaxed_in": "r²SCAN", "starting_structure": "a calculated one from the Alexandria database"}, "values": {"conductivity_W_per_m_K": null}, "ground_state": {"method": "r²SCAN", "program": "our DFT code", "energy_above_hull_meV_per_atom": 0, "magnetic_order": "antiferromagnetic"}, "notes_on_the_results": {"notes": ["No conductivity was calculated, since the Boltzmann equation needs every phonon to be real.", "There are imaginary modes at 2 of the 3 wavevectors that were calculated. The lowest calculated mode is 42i cm⁻¹ at H. It has 100% of its kinetic energy on O. O moves furthest. So the crystal would distort at 0 K, unless zero-point motion prevents it. Heat can make such a structure stable, which harmonic phonons can't show.", "The remaining notes are on the crystal's structure and ground state.", "The ground state's band edges weren't searched for again with spin–orbit coupling, so its gap with that may be too wide."]}, "run_times": {"this_property": ["Our DFT code, r²SCAN single point, 21 runs (spin-polarised): from 70 s (40 atoms, 4×4×4 k-mesh) to 18 min (80 atoms, 32 k-points) on 16 vCPUs (Intel Xeon), summing to 3.0 h.", "Our DFT code, PBEsol+U single point, 3 runs (40 atoms, spin-polarised): from 32 s (3×3×3 k-mesh) to 87 s (54 k-points) on 4 vCPUs (Intel Xeon), summing to 2.6 min.", "Our DFT code, PBEsol+U search for the lowest filling of the orbitals (40 atoms, 4 k-points, spin-polarised, light settings): 25 s on 4 vCPUs (Intel Xeon).", "Our DFT code, PBEsol+U relaxation (40 atoms, 3×3×3 k-mesh, spin-polarised, 6 steps): 83 s on 16 vCPUs (Intel Xeon).", "Our DFT code, PBEsol+U single point with band energies, 2 runs (40 atoms, 54 k-points, spin-polarised): 59 s (bands at 27 k-points) and 62 s (bands at 30 k-points) on 16 vCPUs (Intel Xeon).", "Our DFT code, PBEsol+U DFPT permittivity and Born charges with their ground state (40 atoms, 32 k-points, 144-point k-mesh for the field's response in a reduced basis, spin-polarised): 9.8 min on 32 vCPUs (Intel Xeon).", "phonopy, phonon spectrum and thermal properties from given force constants (20 atoms): 3 s on 4 vCPUs (Intel Xeon).", "phonopy, phonon density of states from given force constants (20 atoms): 2 s on 4 vCPUs (Intel Xeon).", "Together these used 55 vCPU-hours."]}}